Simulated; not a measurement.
{"material": "amorphous La₀.₈Al₀.₂O₁.₂₉N₀.₁₄ on 4H-SiC", "family": "amorphous insulators on GaN and silicon carbide", "design": {"channel": "4H-SiC", "host": "La", "guest": "Al", "share": 0.2, "nitrogen": 0.1}, "what": "one cell of amorphous La₀.₈Al₀.₂O₁.₂₉N₀.₁₄", "formula": "Al8La32N6O51", "method": "Quenched from the melt with the learned potential PET-MAD, which also gave the vibrations, and relaxed with its cell in r²SCAN (our DFT code). The gap with vibrations is from one snapshot, so its difference from the gap at rest is noisy. A gap is at Γ. It passes over one filled level for every 20 anions, and up to as many empty ones that are spread over fewer than ten atoms. The optical permittivity is from r²SCAN in VASP.", "check_against_measurements": {"summary": "Barriers for holes were compared with 18 photoemission values from three groups, mostly of simple oxides on GaN. A change of insulator within one group's values was 0.63 eV off, against 1.03 eV for predicting no change, but among the metal oxides alone it was hardly better than predicting no change. Barriers for electrons failed the same check (1.6 eV off, no better than no change), and oxynitrides, the interface's own dipole and the other properties are unchecked.", "properties": {"barrier for holes": {"bar": "missed, with an error in a change of 0.63 eV, where 0.5 was allowed and predicting no change gives 1.03", "least_change_taken_as_resolved": "0.65 eV"}}, "failed": {"barrier for electrons": "an error in a change of 1.63 eV, against a bar of 0.50 and 1.60 for predicting no change"}}, "known_limit": "Against 12 measured cases on GaN and SiC, ten of this method's conduction edges were within about 0.8 eV, as often high as low. MgO's was about 3 eV too low, and that of an oxide of Al and Ti 1.5 eV too high. So a change in the barrier for electrons between insulators was no better than predicting none.", "caveats": ["By our own rule, a cell is partly crystallised if its cations' strongest Bragg peak is over half a perfect crystal's. Glassy ones have 0.15 to 0.4 of it, and some lie between.", "The hybrid's gaps of these glasses can miss those of real films by about 2 eV either way. Silica's is 9.9 eV against a measured 8.9 (Afanas'ev and Stesmans, 2000), and MgO's barriers on GaN are 2.3 eV for holes and 0.1 for electrons, against a measured 1.2 and 2.8 (Supardan and colleagues, 2019)."], "quench_ps": 13.8, "partly_crystallised": false, "density_g_cm3": 5.599, "optical_permittivity_zz": 4.076, "gap_ev": {"r2scan": 2.758, "hse06": 3.6, "dielectric_dependent_pbe0": 4.291, "dielectric_dependent_pbe0_with_vibrations": 3.731}, "cations": {"Al": {"anions_around": 4.0, "median_bond_angstrom": 1.806}, "La": {"anions_around": 6.312, "median_bond_angstrom": 2.474}}, "largest_force_left_ev_angstrom": 0.045, "structure_from_learned_potential": {"lattice_angstrom": [[11.76, 0.0, 0.0], [0.0, 11.76, 0.0], [0.0, 0.0, 11.76]], "sites_fractional": [["O", 0.0846, 0.9381, 0.3712], ["La", 0.9372, 0.7342, 0.6976], ["N", 0.3709, 0.9641, 0.3556], ["O", 0.8672, 0.842, 0.2691], ["La", 0.9873, 0.6187, 0.4392], ["La", 0.2502, 0.796, 0.4035], ["N", 0.8564, 0.0425, 0.4243], ["La", 0.7927, 0.6547, 0.2093], ["O", 0.04, 0.1848, 0.6929], ["O", 0.3226, 0.622, 0.7338], ["La", 0.199, 0.5453, 0.1908], ["O", 0.9046, 0.561, 0.6146], ["La", 0.0141, 0.3928, 0.6631], ["O", 0.1188, 0.1908, 0.4388], ["O", 0.5042, 0.2393, 0.0605], ["Al", 0.9482, 0.9628, 0.3122], ["La", 0.2183, 0.0791, 0.2971], ["La", 0.4325, 0.0195, 0.5391], ["O", 0.1269, 0.6694, 0.3152], ["La", 0.7949, 0.9493, 0.0739], ["O", 0.5969, 0.404, 0.2605], ["O", 0.5791, 0.5619, 0.7302], ["La", 0.3087, 0.7972, 0.0259], ["Al", 0.2405, 0.5725, 0.613], ["N", 0.1306, 0.6896, 0.5933], ["O", 0.624, 0.4493, 0.4815], ["O", 0.6559, 0.843, 0.8042], ["O", 0.7137, 0.0844, 0.9341], ["O", 0.2138, 0.6234, 0.0115], ["La", 0.4961, 0.7315, 0.6914], ["La", 0.0275, 0.0315, 0.558], ["O", 0.9557, 0.56, 0.1068], ["Al", 0.0926, 0.9696, 0.8847], ["N", 0.9175, 0.0807, 0.2059], ["N", 0.2189, 0.417, 0.6648], ["O", 0.2254, 0.3578, 0.0296], ["O", 0.1461, 0.1521, 0.1156], ["O", 0.2158, 0.0598, 0.8685], ["O", 0.3641, 0.736, 0.2302], ["La", 0.3215, 0.1743, 0.0052], ["La", 0.2506, 0.3495, 0.4272], ["La", 0.4484, 0.4024, 0.6474], ["Al", 0.7893, 0.1093, 0.2964], ["O", 0.046, 0.4967, 0.8595], ["O", 0.8322, 0.7574, 0.0336], ["O", 0.618, 0.3046, 0.6834], ["La", 0.6769, 0.6834, 0.9296], ["O", 0.1441, 0.8347, 0.9299], ["La", 0.7213, 0.1816, 0.5543], ["La", 0.5069, 0.8786, 0.2321], ["O", 0.8851, 0.7872, 0.5285], ["O", 0.5789, 0.1148, 0.4468], ["O", 0.6665, 0.4139, 0.9503], ["O", 0.9791, 0.2715, 0.0454], ["O", 0.6262, 0.7357, 0.3312], ["O", 0.7908, 0.0222, 0.6733], ["O", 0.3691, 0.2419, 0.5576], ["La", 0.5215, 0.442, 0.0887], ["Al", 0.9985, 0.1216, 0.0814], ["O", 0.3775, 0.486, 0.2373], ["O", 0.1113, 0.3651, 0.2413], ["O", 0.6017, 0.8846, 0.5842], ["Al", 0.1135, 0.3026, 0.1086], ["O", 0.35, 0.5443, 0.5019], ["O", 0.3887, 0.2904, 0.8323], ["La", 0.2395, 0.4775, 0.8644], ["O", 0.8557, 0.3232, 0.5404], ["Al", 0.7076, 0.4018, 0.3632], ["La", 0.8854, 0.1262, 0.8176], ["O", 0.0672, 0.4389, 0.4636], ["La", 0.6039, 0.2463, 0.8698], ["O", 0.6367, 0.6007, 0.1068], ["O", 0.0386, 0.9219, 0.7455], ["O", 0.4047, 0.8247, 0.853], ["La", 0.7372, 0.8723, 0.4404], ["O", 0.7477, 0.252, 0.3361], ["La", 0.4941, 0.5769, 0.3577], ["O", 0.8439, 0.3229, 0.7972], ["La", 0.7395, 0.4676, 0.6662], ["O", 0.6719, 0.0361, 0.2334], ["O", 0.3673, 0.817, 0.5694], ["O", 0.8371, 0.6131, 0.8449], ["O", 0.555, 0.0557, 0.7381], ["La", 0.2307, 0.8328, 0.7137], ["La", 0.0075, 0.6757, 0.9701], ["La", 0.8706, 0.4254, 0.9608], ["La", 0.53, 0.194, 0.2747], ["O", 0.3412, 0.2287, 0.2903], ["Al", 0.6614, 0.9542, 0.7034], ["O", 0.8282, 0.4868, 0.3358], ["O", 0.608, 0.853, 0.0497], ["O", 0.229, 0.0113, 0.6082], ["La", 0.2408, 0.1885, 0.7051], ["La", 0.529, 0.9711, 0.9232], ["O", 0.3872, 0.9834, 0.0749], ["La", 0.9596, 0.3049, 0.3666], ["N", 0.9734, 0.0242, 0.9659]]}, "structure_after_r2scan": {"lattice_angstrom": [[11.916, -0.091, 0.433], [-0.091, 11.17, -0.28], [0.433, -0.28, 12.415]], "sites_fractional": [["O", 0.0907, 0.9313, 0.3492], ["La", 0.8769, 0.7711, 0.7067], ["N", 0.3966, 0.9774, 0.3424], ["O", 0.8785, 0.8026, 0.2992], ["La", 0.9883, 0.6339, 0.4477], ["La", 0.2466, 0.8007, 0.4146], ["N", 0.8646, 0.0437, 0.4093], ["La", 0.7824, 0.6416, 0.2089], ["O", 0.0229, 0.19, 0.6743], ["O", 0.2966, 0.6371, 0.7438], ["La", 0.2271, 0.5713, 0.1823], ["O", 0.8932, 0.5844, 0.6173], ["La", 0.0049, 0.4091, 0.665], ["O", 0.131, 0.1897, 0.42], ["O", 0.4844, 0.2745, 0.0166], ["Al", 0.953, 0.9439, 0.3021], ["La", 0.231, 0.0779, 0.28], ["La", 0.4295, 0.9971, 0.5441], ["O", 0.1455, 0.6598, 0.3292], ["La", 0.786, 0.9728, 0.0569], ["O", 0.6372, 0.4597, 0.2746], ["O", 0.5653, 0.5352, 0.7495], ["La", 0.2936, 0.8115, 0.9951], ["Al", 0.2441, 0.5648, 0.6205], ["N", 0.1517, 0.6845, 0.5755], ["O", 0.6337, 0.4375, 0.4908], ["O", 0.7146, 0.8714, 0.8272], ["O", 0.7028, 0.1229, 0.9222], ["O", 0.1881, 0.633, 0.0077], ["La", 0.4847, 0.7164, 0.7076], ["La", 0.0169, 0.0181, 0.5343], ["O", 0.9232, 0.5553, 0.0931], ["Al", 0.0764, 0.9846, 0.8697], ["N", 0.9225, 0.0533, 0.1958], ["N", 0.2061, 0.4099, 0.6674], ["O", 0.2216, 0.3767, 0.0384], ["O", 0.1498, 0.1533, 0.1137], ["O", 0.2033, 0.0658, 0.8357], ["O", 0.3302, 0.7593, 0.171], ["La", 0.3105, 0.1878, 0.973], ["La", 0.2543, 0.3661, 0.4163], ["La", 0.4462, 0.3734, 0.651], ["Al", 0.799, 0.1036, 0.2907], ["O", 0.0351, 0.4823, 0.8659], ["O", 0.8185, 0.7701, 0.0529], ["O", 0.6154, 0.2818, 0.6829], ["La", 0.6666, 0.687, 0.9457], ["O", 0.1229, 0.8422, 0.9044], ["La", 0.7263, 0.178, 0.547], ["La", 0.5103, 0.8292, 0.2054], ["O", 0.9206, 0.826, 0.5302], ["O", 0.6051, 0.043, 0.4647], ["O", 0.6829, 0.4488, 0.9946], ["O", 0.9813, 0.2857, 0.0971], ["O", 0.6234, 0.7417, 0.3411], ["O", 0.776, 0.0138, 0.6515], ["O", 0.3796, 0.2128, 0.5467], ["La", 0.5251, 0.445, 0.1338], ["Al", 0.0028, 0.1255, 0.0856], ["O", 0.3892, 0.5196, 0.2828], ["O", 0.135, 0.3803, 0.2554], ["O", 0.6798, 0.779, 0.622], ["Al", 0.1219, 0.3132, 0.1289], ["O", 0.3686, 0.5225, 0.5342], ["O", 0.3523, 0.2907, 0.809], ["La", 0.2253, 0.4781, 0.8659], ["O", 0.857, 0.3279, 0.5443], ["Al", 0.7242, 0.408, 0.3709], ["La", 0.8701, 0.1188, 0.798], ["O", 0.0682, 0.4389, 0.4746], ["La", 0.6181, 0.3015, 0.8759], ["O", 0.5881, 0.6435, 0.1204], ["O", 0.0145, 0.9362, 0.743], ["O", 0.4624, 0.7812, 0.8867], ["La", 0.7429, 0.8668, 0.4486], ["O", 0.752, 0.2513, 0.3418], ["La", 0.5138, 0.5817, 0.4074], ["O", 0.8227, 0.3297, 0.799], ["La", 0.7354, 0.4731, 0.6601], ["O", 0.6812, 0.0388, 0.2285], ["O", 0.3923, 0.7922, 0.5568], ["O", 0.8368, 0.6354, 0.8496], ["O", 0.5294, 0.9556, 0.7155], ["La", 0.202, 0.8255, 0.6981], ["La", 0.9892, 0.6836, 0.9657], ["La", 0.8819, 0.4015, 0.9738], ["La", 0.5213, 0.1399, 0.3196], ["O", 0.3589, 0.2363, 0.2899], ["Al", 0.6708, 0.9154, 0.7023], ["O", 0.8478, 0.4957, 0.3539], ["O", 0.6061, 0.8838, 0.0467], ["O", 0.2145, 0.9746, 0.568], ["La", 0.2178, 0.1872, 0.6811], ["La", 0.5383, 0.9855, 0.9157], ["O", 0.3722, 0.0031, 0.0275], ["La", 0.9716, 0.3081, 0.3738], ["N", 0.9659, 0.0615, 0.9541]]}, "run_times": ["r²SCAN and HSE06 on the channel's crystal in our DFT code (8 atoms): 8 s on 16 vCPUs (Intel Xeon).", "melt, quench and vibrations of the glass with PET-MAD, 6 runs (97 atoms): 1,445 to 1,793 s each on 4 vCPUs (AMD EPYC).", "r²SCAN relaxation of the glass in our DFT code, 6 runs (97 atoms): 278 to 640 s each on 16 vCPUs (AMD EPYC, Intel Xeon).", "levels of the glass in our DFT code, once with HSE06 and twice with dielectric-dependent PBE0, 6 runs (97 atoms): 256 to 972 s each on 16 vCPUs (AMD EPYC, Intel Xeon).", "melt and quench of the insulator on the channel with PET-MAD, 10 runs (267 atoms): 594 to 1,360 s each on 16 vCPUs (AMD EPYC, Intel Xeon).", "r²SCAN relaxation of the stack in our DFT code, 10 runs (363 atoms): 257 to 464 s each on 16 vCPUs (AMD EPYC, Intel Xeon)."]}